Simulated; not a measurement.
{"material": "amorphous SiO₂/largely crystalline HfO₂ with an oxide layer of 75% Gd and 25% Mg", "family": "dipole layers between amorphous silica and largely crystalline hafnia", "design": {"dopant": "Gd", "codopant": "Mg", "share": 25}, "added_cations_1e14_per_cm2": {"Gd": 5.44, "Mg": 1.81}, "method": "Learned potentials made this structure. NEP89 quenched the two films, and PET-MAD relaxed them, and then, with every mass set to 25 u, melted the middle of the stack at 5000 K, held it at 3200 K for 4.5 ps, cooled it to 1400 K in 9 ps and then to 100 K, and relaxed it. r²SCAN in VASP at 420 eV (PAW, Γ point, dipole correction) then relaxed it for up to 12 steps, towards 0.12 eV/Å. Atoms tagged 0 stayed where the potentials put them, and those tagged 2 moved as one body. A threshold shift is the vacuum step of a blank, which is the same stack with a layer of HfO₂, less this stack's. The learned potential is poor for open 4f shells, so it melted Y in place of Gd, and only the DFT relaxation tells the two apart. There Gd is trivalent, with its 4f electrons held in the core, so their levels are left out of the gap. Our DFT code has no PAW file of Eu, Gd or Yb with 4f in the core, so VASP calculated these cells. The undoped ones are our DFT code's.", "check_against_measurements": "This method missed its check: for six elements, differences between mean shifts were 0.32 V off, where 0.25 was allowed and predicting no change gives 0.44. That supports a large change's direction, and not its size. The other quantities are unchecked. Measured with Gd alone, in other stacks: about −0.35 V from a cap of unknown dose, though +0.11 V without the gate's silicon overlayer (Caraveo-Frescas et al., Applied Physics Letters, 2012).", "limits": "There is no silicon channel, gate metal or fixed charge, and the layer was put at the interface by hand. The potentials have no explicit long-range electrostatics. PET-MAD's energies favour large dipoles more than r²SCAN's do, so it probably exaggerates differences between layers. The slab's free faces can set its gap. The melt's height is fixed by an assumed volume for each oxide, which the added thickness mostly repeats.", "note": "This is one small glass. Its step scatters from glass to glass by 0.6 to 1.2 V, depending on the layer, so only the mean of many is a prediction. A state's shares are of its weight inside VASP's PAW spheres, and another division would give other shares.", "zero_of_the_shifts": "The blank only adds HfO₂ to HfO₂, which should shift nothing, yet its vacuum step lies 0.26 ± 0.05 V from that of the stack with no layer, for an unknown cause. So the zero of these shifts is unsure by about that much, and those from the blank were mostly more negative than the measured ones.", "threshold_shift_of_all_cells_V": {"mean": -0.456, "standard_error": 0.075, "cells": 126, "mean_from_the_stack_with_no_layer": -0.186}, "r2SCAN": {"vacuum_step_hafnia_less_silica_eV": -1.838, "slab_gap_eV": 4.202, "highest_filled_state_shares": {"Si": 0.0, "O": 0.97, "Hf": 0.01, "Gd": 0.02, "Mg": 0.0}, "lowest_empty_state_shares": {"Si": 0.0, "O": 0.14, "Hf": 0.86, "Gd": 0.0, "Mg": 0.0}, "threshold_shift_V": -0.028, "largest_force_left_eV_per_angstrom": 0.286, "dopants": {"Gd": {"effective_coordination_number": 4.59, "oxygen_bond_angstrom": 2.263, "share_of_its_oxygens_on_Si": 0.5, "share_of_its_oxygens_on_Hf": 0.35}, "Mg": {"effective_coordination_number": 4.38, "oxygen_bond_angstrom": 2.012, "share_of_its_oxygens_on_Si": 0.5, "share_of_its_oxygens_on_Hf": 0.38}}, "Si_O_Si_bridges": 42, "oxygens_on_one_Si": 12, "O_O_bonds": 0}, "structure_from_the_learned_potentials": {"cell_angstrom": [10.5, 10.5, 29.0], "elements": "Si O O O O Si O Si O O O O O O O O Si O O O O Si Si O Si Si Si Si O O O O O O O O O Si O O O Si Si O O O Si O Si Si Si Si O O Si O O O O O O O Si Si O O Si Si O Si O O O O O O O Hf O O O O O O Hf Hf Hf Hf Hf Hf Hf O O Hf Hf Hf Hf Hf Hf Hf Hf Hf Hf O O O O O Hf O O O Hf O O Hf O O O O O O O O O O O O O Hf O O Hf O O O O O Hf O O O O O O Gd O Gd O O O O Gd Mg O Gd Gd O O O O Gd Mg", "tags": "0000011001100101111111111000100010000001101111100111010010010100111111102211121211121211122221211111122122122111212211122212221222112222111221121111111111111111111", "positions_angstrom": [[9.438, 1.567, 7.352], [3.667, 6.087, 7.512], [10.252, 8.343, 5.732], [7.912, 2.169, 7.505], [0.241, 3.894, 8.633], [4.12, 9.647, 16.705], [6.77, 3.155, 11.46], [0.986, 3.529, 7.26], [6.335, 0.138, 7.267], [6.439, 6.397, 12.079], [5.269, 0.874, 11.346], [3.45, 8.221, 9.035], [4.907, 9.695, 5.375], [4.702, 9.946, 13.443], [9.073, 8.654, 8.231], [1.158, 1.701, 11.157], [1.583, 1.61, 12.733], [8.726, 1.661, 12.153], [0.706, 5.422, 10.791], [9.992, 10.231, 10.593], [7.151, 10.082, 12.614], [6.064, 7.257, 10.764], [3.184, 9.577, 13.88], [4.539, 0.546, 17.459], [10.14, 4.907, 9.745], [6.342, 1.71, 7.622], [2.511, 9.424, 8.445], [1.383, 8.343, 5.935], [3.137, 10.02, 15.478], [2.467, 2.821, 7.382], [5.47, 8.047, 7.315], [5.261, 2.635, 6.806], [8.421, 4.294, 13.006], [9.355, 0.16, 6.571], [1.267, 4.969, 6.586], [10.402, 2.577, 6.496], [9.43, 6.233, 8.972], [3.481, 10.419, 5.787], [10.253, 1.352, 8.746], [1.869, 10.394, 9.517], [5.129, 6.493, 9.65], [2.72, 5.62, 6.265], [8.468, 0.365, 13.158], [9.08, 3.871, 10.486], [5.933, 2.029, 9.163], [5.385, 8.674, 11.248], [3.781, 3.841, 12.409], [7.583, 8.795, 5.986], [6.082, 9.27, 6.451], [5.587, 2.311, 10.692], [5.631, 10.007, 12.126], [8.813, 7.624, 9.47], [2.229, 6.995, 5.501], [2.214, 0.155, 13.146], [9.071, 9.065, 6.642], [2.196, 9.582, 5.216], [9.15, 6.618, 16.115], [1.453, 8.596, 7.541], [3.56, 4.339, 5.598], [7.244, 7.676, 9.738], [3.37, 10.364, 7.427], [9.343, 7.831, 11.027], [4.518, 7.212, 8.324], [3.714, 2.834, 6.285], [1.193, 8.521, 11.838], [0.184, 5.916, 14.006], [10.231, 9.053, 11.655], [8.419, 3.214, 11.793], [4.885, 3.834, 13.615], [0.572, 0.739, 9.981], [4.309, 3.287, 10.977], [3.457, 1.497, 5.356], [0.294, 9.899, 21.757], [3.798, 2.125, 21.965], [3.29, 9.024, 18.004], [2.73, 2.761, 13.039], [5.548, 3.518, 20.013], [7.297, 0.653, 23.346], [2.954, 5.128, 15.437], [7.293, 9.899, 21.759], [2.141, 0.744, 19.497], [7.084, 6.082, 17.841], [2.042, 3.531, 20.1], [5.545, 7.06, 23.777], [7.265, 4.948, 19.677], [3.796, 0.651, 23.344], [9.019, 2.29, 18.596], [7.364, 10.098, 19.602], [2.03, 7.44, 18.573], [2.045, 8.49, 22.242], [9.046, 3.243, 22.261], [9.044, 4.617, 23.731], [2.047, 1.803, 23.781], [9.053, 7.356, 17.944], [5.546, 8.49, 22.241], [0.219, 10.058, 19.586], [1.85, 2.362, 18.314], [5.709, 2.255, 18.222], [5.652, 7.412, 18.271], [3.829, 4.84, 19.633], [3.872, 10.192, 19.682], [7.295, 5.91, 23.356], [3.795, 5.91, 23.355], [5.524, 0.79, 19.845], [9.045, 7.059, 23.777], [5.544, 9.864, 23.708], [7.419, 1.037, 18.102], [2.043, 4.617, 23.73], [5.546, 3.242, 22.262], [5.125, 8.4, 16.432], [9.067, 6.054, 19.533], [9.079, 0.813, 19.987], [0.295, 5.909, 23.355], [0.649, 6.102, 17.886], [3.793, 4.65, 21.776], [0.296, 0.653, 23.345], [7.434, 8.634, 18.14], [0.23, 3.558, 18.313], [9.239, 3.492, 16.163], [0.294, 4.651, 21.775], [5.545, 4.618, 23.73], [7.296, 4.652, 21.775], [2.0, 8.761, 20.143], [0.296, 2.128, 21.966], [9.048, 9.862, 23.71], [2.044, 7.059, 23.775], [5.709, 3.082, 16.39], [3.796, 7.373, 21.96], [0.294, 7.373, 21.958], [9.046, 8.489, 22.242], [5.468, 8.73, 19.906], [9.041, 3.574, 20.193], [2.047, 3.242, 22.262], [9.046, 1.802, 23.783], [7.295, 7.373, 21.959], [7.297, 2.128, 21.967], [7.403, 3.555, 18.238], [3.712, 3.277, 18.156], [0.323, 4.956, 19.724], [5.548, 1.802, 23.784], [2.046, 9.864, 23.71], [2.071, 6.046, 20.027], [9.072, 8.812, 20.106], [3.791, 9.898, 21.757], [5.554, 6.04, 19.893], [0.514, 4.955, 15.937], [9.576, 9.623, 13.042], [8.582, 6.39, 13.949], [6.649, 5.632, 14.768], [0.259, 8.623, 18.117], [3.029, 7.966, 13.809], [3.784, 6.382, 18.137], [10.134, 1.613, 15.605], [6.503, 4.619, 12.967], [0.418, 1.995, 13.719], [1.523, 6.516, 12.393], [4.416, 6.305, 14.409], [8.41, 0.779, 14.681], [0.066, 1.016, 17.912], [1.736, 2.589, 16.299], [3.398, 5.404, 12.439], [3.734, 3.134, 15.508], [7.305, 4.397, 16.311]]}, "structure_after_r2SCAN": {"cell_angstrom": [10.5, 10.5, 29.0], "elements": "Si O O O O Si O Si O O O O O O O O Si O O O O Si Si O Si Si Si Si O O O O O O O O O Si O O O Si Si O O O Si O Si Si Si Si O O Si O O O O O O O Si Si O O Si Si O Si O O O O O O O Hf O O O O O O Hf Hf Hf Hf Hf Hf Hf O O Hf Hf Hf Hf Hf Hf Hf Hf Hf Hf O O O O O Hf O O O Hf O O Hf O O O O O O O O O O O O O Hf O O Hf O O O O O Hf O O O O O O Gd O Gd O O O O Gd Mg O Gd Gd O O O O Gd Mg", "tags": "0000011001100101111111111000100010000001101111100111010010010100111111102211121211121211122221211111122122122111212211122212221222112222111221121111111111111111111", "positions_angstrom": [[9.438, 1.567, 7.352], [3.667, 6.087, 7.512], [10.252, 8.343, 5.732], [7.912, 2.169, 7.505], [0.241, 3.894, 8.633], [3.933, 10.038, 16.603], [6.722, 3.199, 11.43], [0.986, 3.529, 7.26], [6.335, 0.138, 7.267], [6.411, 6.517, 12.088], [5.171, 0.95, 11.365], [3.45, 8.221, 9.035], [4.907, 9.695, 5.375], [4.835, 9.895, 13.428], [9.073, 8.654, 8.231], [1.14, 1.814, 11.061], [1.623, 1.683, 12.607], [8.726, 1.73, 12.12], [0.693, 5.423, 10.787], [9.998, 10.287, 10.631], [7.19, 10.108, 12.361], [6.036, 7.314, 10.728], [3.247, 9.736, 13.752], [4.272, 0.95, 17.375], [10.132, 4.909, 9.73], [6.342, 1.71, 7.622], [2.511, 9.424, 8.445], [1.383, 8.343, 5.935], [3.092, 10.398, 15.268], [2.467, 2.821, 7.382], [5.47, 8.047, 7.315], [5.261, 2.635, 6.806], [8.365, 4.354, 12.98], [9.355, 0.16, 6.571], [1.267, 4.969, 6.586], [10.402, 2.577, 6.496], [9.43, 6.233, 8.972], [3.481, 10.419, 5.787], [10.253, 1.352, 8.746], [1.86, 10.386, 9.524], [5.136, 6.487, 9.642], [2.72, 5.62, 6.265], [8.428, 0.401, 13.062], [9.037, 3.916, 10.46], [5.928, 2.008, 9.161], [5.328, 8.737, 11.138], [3.731, 3.979, 12.27], [7.583, 8.795, 5.986], [6.082, 9.27, 6.451], [5.54, 2.353, 10.661], [5.628, 10.051, 12.028], [8.808, 7.624, 9.456], [2.229, 6.995, 5.501], [2.476, 0.306, 12.814], [9.071, 9.065, 6.642], [2.196, 9.582, 5.216], [8.98, 6.95, 15.994], [1.453, 8.596, 7.541], [3.56, 4.339, 5.598], [7.242, 7.699, 9.729], [3.37, 10.364, 7.427], [9.339, 7.86, 11.013], [4.518, 7.212, 8.324], [3.714, 2.834, 6.285], [1.174, 8.58, 11.853], [0.014, 6.006, 13.954], [10.206, 9.086, 11.666], [8.37, 3.275, 11.769], [4.809, 3.927, 13.498], [0.58, 0.762, 9.966], [4.263, 3.348, 10.875], [3.457, 1.497, 5.356], [0.107, 10.306, 21.595], [3.612, 2.532, 21.803], [2.994, 9.445, 17.822], [2.573, 3.009, 12.911], [5.357, 3.915, 19.895], [7.11, 1.06, 23.183], [2.818, 5.307, 15.23], [7.106, 10.305, 21.596], [1.961, 1.142, 19.428], [6.948, 6.522, 17.77], [1.851, 3.926, 19.965], [5.358, 7.466, 23.614], [7.098, 5.346, 19.53], [3.61, 1.058, 23.182], [8.821, 2.716, 18.368], [7.199, 10.512, 19.458], [1.836, 7.824, 18.433], [1.858, 8.897, 22.079], [8.859, 3.65, 22.099], [8.857, 5.024, 23.568], [1.86, 2.21, 23.619], [8.856, 7.714, 17.792], [5.359, 8.896, 22.079], [0.023, 10.442, 19.447], [1.67, 2.735, 18.234], [5.5, 2.628, 18.152], [5.502, 7.811, 18.178], [3.647, 5.249, 19.491], [3.661, 10.568, 19.53], [7.108, 6.316, 23.193], [3.608, 6.317, 23.193], [5.32, 1.171, 19.707], [8.858, 7.465, 23.614], [5.357, 10.271, 23.546], [7.207, 1.446, 17.975], [1.856, 5.024, 23.568], [5.36, 3.648, 22.1], [4.979, 8.819, 16.415], [8.908, 6.441, 19.4], [8.894, 1.201, 19.781], [0.108, 6.316, 23.192], [0.482, 6.473, 17.75], [3.607, 5.056, 21.614], [0.11, 1.06, 23.182], [7.272, 9.042, 18.031], [0.077, 3.961, 18.173], [8.998, 3.496, 16.228], [0.108, 5.058, 21.612], [5.358, 5.024, 23.567], [7.109, 5.058, 21.613], [1.828, 9.142, 19.995], [0.109, 2.535, 21.803], [8.862, 10.269, 23.547], [1.857, 7.466, 23.612], [5.509, 3.31, 16.263], [3.609, 7.78, 21.797], [0.108, 7.779, 21.795], [8.859, 8.895, 22.079], [5.252, 9.12, 19.766], [8.847, 3.958, 20.013], [1.861, 3.648, 22.099], [8.86, 2.208, 23.621], [7.108, 7.779, 21.796], [7.111, 2.534, 21.804], [7.164, 3.96, 18.096], [3.52, 3.666, 18.038], [0.147, 5.355, 19.58], [5.362, 2.209, 23.621], [1.86, 10.271, 23.547], [1.891, 6.435, 19.886], [8.885, 9.214, 19.986], [3.604, 10.305, 21.594], [5.368, 6.415, 19.757], [0.41, 5.128, 15.904], [9.518, 9.624, 13.051], [8.458, 6.677, 13.829], [6.59, 5.752, 14.679], [0.052, 8.996, 17.998], [2.982, 8.147, 13.816], [3.606, 6.793, 18.012], [9.988, 1.655, 15.545], [6.466, 4.692, 12.911], [0.486, 1.779, 13.69], [1.461, 6.548, 12.404], [4.38, 6.455, 14.27], [8.245, 0.826, 14.577], [-0.059, 1.379, 17.834], [1.499, 2.936, 16.212], [3.436, 5.565, 12.264], [3.544, 3.25, 15.35], [7.143, 4.447, 16.106]]}, "run_times": ["melt and quench of 2 cells with the learned potential PET-MAD, 64 runs (163 atoms): 2,871 to 4,697 s each on 4 vCPUs (AMD EPYC).", "r²SCAN relaxation in VASP, 126 runs (163 atoms): 988 to 4,144 s each on 16 vCPUs (AMD EPYC, Intel Xeon).", "HSE06 single point in VASP, 4 runs (163 atoms): 1,244 to 1,640 s each on 16 vCPUs (AMD EPYC, Intel Xeon)."]}